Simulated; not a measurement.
{"material": "amorphous Si₇₆La₂₄ oxynitride with 18% N", "nominal_atomic_percent": {"La": 8.81, "N": 11.39, "O": 51.91, "Si": 27.89}, "how_its_cells_were_made": "The learned potential PET-MAD-S 1.6 cooled 6 melts of about 99 atoms (starting temperature 3800 to 4300 K) at 83 to 96 K/ps, with its pressure corrected to DFT's, to 45% of their starting temperature, and then to 300 K in a few ps. VASP, in r²SCAN+rVV10 without spin, then relaxed each glass's atoms and volume at 0 K. Springs kept the hot anions from pairing. So fast a quench leaves more disorder than a real glass has, and the composition may really crystallise or unmix.", "cells": 6, "density": {"method": "The volume that VASP's r²SCAN+rVV10 gave after the learned potential's quench.", "known_error": "It was 4% from the measured density (root mean square) in 45 oxide glasses and dense films.", "g_per_cm3": 3.54}, "thermal_conductivity": {"method": "Calculated by the harmonic theory of Allen and Feldman, in r²SCAN+rVV10 without spin, by our plane-wave PAW DFT code. That relaxed each cell's atoms again at its volume, to 0.003 eV/Å, and found its force constants by perturbation theory, at 500 eV and Γ. They were interpolated to 4×4×4 wavevectors, with the long-ranged forces of the Born charges. A mode's diffusivity sums its couplings to the others by the heat flux, and we gave that sum's delta function a Gaussian's standard deviation of 1.4 meV, which is four spacings of the lower half of the modes. The modes have Bose–Einstein statistics, and the structure is frozen at every temperature. Anharmonicity, the long free paths of sound waves, any electrons' heat and a film's interfaces are left out.", "known_error": "It usually reads low, and it failed its check on films. For about 55 bulk oxide glasses at room temperature, it gave a median 0.8 of the measured value, and 0.65 to 1.1 for eight in ten. About a quarter of those were measured as diffusivities, which we multiplied by our own heat capacities. For 19 oxide and nitride films the median was 0.8 too, but that range was 0.5 to 1.6, and it predicted the changes between one laboratory's films no better than assuming none. In–Zn and In–Ga–Zn oxides read 0.45 to 0.75, and no oxide of Hf or Zr could be checked. Other temperatures are nearly unchecked, and the cold values can be much lower still, as Si₃N₄'s was at 100 K.", "numerical_tests": "In tests on three to fourteen oxide cells each, other k-points, a higher cutoff or HSE06 moved the value at 300 K by under 2%. Twice the atoms moved Al₂O₃'s by 2%, and SiO₂'s by −1 ± 8%. VASP's force constants, with our own sum, agreed within 3% in two cells.", "cautions": ["Some of these results are doubtful; see the notes after them."], "at_300_k_w_per_m_k": 0.734, "its_standard_error_over_the_cells": 0.02, "by_cell_at_300_k_w_per_m_k": {"1": 0.722, "2": 0.737, "3": 0.827, "4": 0.762, "5": 0.652, "6": 0.707}, "thermal_diffusivity_at_300_k_mm2_per_s": 0.392, "by_temperature_w_per_m_k": {"100 K": 0.361, "150 K": 0.502, "200 K": 0.603, "250 K": 0.678, "300 K": 0.734, "400 K": 0.812, "500 K": 0.86, "600 K": 0.891}, "notes_on_the_results": {"cautions": ["In cells 1 and 2, some interpolated modes away from Γ are imaginary, and are left out."]}}, "minimum_thermal_conductivity": {"method": "Cahill and Pohl's formula, for comparison, with the speeds of sound from Voigt's averages of VASP's r²SCAN+rVV10 elastic constants. For those a learned potential proposed how the ions follow a strain.", "known_error": "For about 75 oxides and nitrides, the value at 300 K was a median 1.0 times the measured one, and 0.7 to 1.6 for eight in ten. Such cells' Young's moduli average about a fifth under the measured ones, so the speeds are probably a tenth low.", "longitudinal_and_transverse_speeds_km_per_s": [5.45, 3.14], "at_300_k_w_per_m_k": 0.99, "at_high_temperature_w_per_m_k": 1.1}, "thermodynamics": {"method": "Our harmonic sums over the same r²SCAN+rVV10 modes of our DFT code, at constant volume.", "known_error": "They weren't checked against measurements. They leave out anharmonicity, expansion, the glass transition and the configurational entropy.", "heat_capacity_j_per_g_k": {"100 K": 0.204, "150 K": 0.31, "200 K": 0.397, "250 K": 0.469, "300 K": 0.528, "400 K": 0.617, "500 K": 0.675, "600 K": 0.715}, "vibrational_entropy_at_300_k_j_per_k_and_mole_of_atoms": 16.0, "zero_point_energy_mev_per_atom": 94.4}, "vibrations": {"method": "Our sums over the same harmonic r²SCAN+rVV10 modes and Allen–Feldman diffusivities of our DFT code, with the cells pooled. A participation ratio is 1 where all atoms share a mode's energy equally.", "known_error": "They weren't checked against measurements. In four cells of various glasses, VASP's wavenumbers agreed within about 5 cm⁻¹ (root mean square). So small a cell describes the lowest band poorly, and overstates a localised mode's participation ratio.", "columns": ["per cent of the modes", "their mean diffusivity in mm²/s", "per cent of the conductivity at 300 K", "their mean participation ratio at Γ", "per cent of the infrared intensity at Γ, by the Born charges of every cell"], "by_wavenumber_per_cm": {"0 to 100": [8.0, 0.636, 20.2, 0.19, 0.7], "100 to 200": [13.5, 0.476, 24.8, 0.36, 3.4], "200 to 300": [12.4, 0.41, 18.2, 0.43, 3.0], "300 to 400": [12.3, 0.37, 14.6, 0.44, 4.8], "400 to 500": [12.0, 0.341, 11.3, 0.45, 10.5], "500 to 600": [6.8, 0.24, 3.9, 0.36, 5.0], "600 to 700": [5.4, 0.21, 2.1, 0.31, 3.9], "700 to 800": [5.8, 0.192, 1.7, 0.24, 6.2], "800 to 900": [5.0, 0.124, 0.7, 0.14, 12.4], "900 to 1000": [6.8, 0.149, 0.9, 0.14, 21.4], "1000 to 1100": [6.9, 0.226, 1.0, 0.18, 17.8], "1100 to 1200": [4.1, 0.201, 0.4, 0.1, 8.5], "1200 to 1300": [0.9, 0.138, 0.1, 0.04, 2.1], "1300 to 1400": [0.1, 0.089, 0.0, 0.02, 0.3]}}, "dielectric_response": {"method": "Perturbation theory in r²SCAN+rVV10 by our DFT code, on a shifted 2×2×2 mesh, with the ions' part from the harmonic modes at Γ. One soft mode can dominate that part in a cell, so these are medians over every cell.", "known_error": "These weren't themselves checked against measurements. In 356 oxide cells both constants were a median 2% above those of a method in VASP, whose static constant erred by about 25% against measured oxides. That one was 1.6 to 1.8 times too high for five of nine films with much La or Zr, and only 0.4 to 0.6 of the four highest measured constants, those of Nb₂O₅, SrTa₂O₆, LaLuO₃ and a bismuth borate.", "electronic_dielectric_constant": 2.97, "static_dielectric_constant": 9.19, "mean_born_charges_e": {"La": 3.9, "N": -2.25, "O": -1.91, "Si": 3.24}}, "run_times": ["r²SCAN+rVV10 relaxation, perturbation theory with a field and Allen–Feldman sums in our DFT code, 6 runs (98 to 101 atoms): 306 to 511 s each on 16 vCPUs (AMD EPYC)."]}